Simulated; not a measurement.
{"material": "Mg on diamond(110)", "family": "contacts to diamond", "design": {"semiconductor": "diamond", "face": "(110)", "contact": "Mg", "termination": null}, "name": "Mg on diamond(110)", "semiconductor": "diamond", "semiconductor_face": "(110)", "contact": "Mg", "contact_structure": "hcp", "contact_space_group": "P6_3/mmc", "spin": "none, so any magnetic order is left out", "terminating_element": null, "segregated_element": null, "method": "Periodic cells of alternating semiconductor and contact, each with two interfaces and its own orientation of the contact, which takes the strain. The learned potential PET-MAD chose each cell's endings and arrangement. Our DFT code then relaxed all but the semiconductor's middle in r²SCAN (PAW, 480 eV). A barrier joins r²SCAN's Fermi level to the bulk's HSE06 band edges through the electrostatic potential in that middle, with spin–orbit coupling in the valence edge. It and the interface energy are means of the cell's two interfaces. The interface energy is against the bulk semiconductor and the strained contact, whose strain energy is the learned potential's, at the chemical potentials given, which are in the middle of any range that is left free, and against the pure element for any added atoms. That with no reservoir has each cell at the potentials that favour it least, of those that the two crystals allow. A relaxation has settled once its forces are under 0.12 eV/Å and the next step promises under 0.03 eV, or once they are under 0.35 eV/Å and two steps have gained under 0.03 eV.", "check_against_measurements": {"summary": "This method failed its comparison with measurements on such contacts. Against published hole barriers of 38 contacts on bare or terminated diamond, it was 0.62 eV off (root mean square), and 0.31 eV too high on average. The difference between two contacts or terminations was 0.66 eV off, which ties with the 0.67 eV of predicting none. Compounds and interface energies are unchecked. That comparison came before terminated faces were made to keep their order, and a rerun of most of those cases was no better. The calculated gap is 5.30 eV, against a measured 5.47 (as quoted by Baumann and Nemanich, Journal of Applied Physics 83, 2072, 1998). So these values are this method's, and aren't known to be a real contact's.", "properties": {}}, "notes": ["with one cell, the barrier is that of the arrangement found, and another search could give a different one", "every interface is clean and at 0 K; the search lets the outer 3 to 4 Å of each crystal mix, which for a reactive metal can take up most or all of the contact, as that may be only 11 Å thick", "the search is short and can miss the lowest arrangement, and the barriers have no image lowering or band bending", "the k-mesh is shifted to leave out the zone's centre, so states at a band's very edge aren't sampled; a negative barrier means that the Fermi level lies in the band, and its size is rough", "VASP supplied the band edges' small steps from the k-mesh to the true extrema, and the spin–orbit shift"], "electron_barrier_eV": 3.94, "hole_barrier_eV": 1.36, "hse06_band_gap_eV": 5.3, "interface_energy_J_per_m2": 3.68, "interface_energy_with_no_reservoir_J_per_m2": 3.68, "values_are": "means over the cells", "cells_without_a_result": 0, "barrier_standard_error_eV": 0.14, "barrier_standard_error_is": "from the 0.14 eV by which such a contact's cells usually scatter", "chemical_potentials_against_the_elements_eV": {"C": 0.0, "Mg": 0.0}, "cells": [{"contact_face": "(10-11)", "contact_strains_percent": [2.9, -6.3], "area_angstrom2": 35.9, "formula": "C96Mg24", "electron_barrier_eV": 3.94, "hole_barrier_eV": 1.36, "interface_energy_J_per_m2": 3.68, "k_mesh": [6, 6, 1], "largest_force_eV_per_angstrom": 0.315, "relaxation_settled": true, "thickest_mixed_layer_angstrom": 0.0, "contact_atoms": 24, "contact_atoms_over_3.6_angstrom_from_the_semiconductors": 16, "structure_from_the_learned_potential": {"lattice_angstrom": [[5.035, 3.561, 0.0], [-5.035, 3.561, 0.0], [0.006, 1.511, 30.066]], "species": ["Mg", "Mg", "Mg", "Mg", "Mg", "Mg", "Mg", "Mg", "C", "C", "C", "C", "C", "C", "C", "C", "C", "C", "C", "C", "C", "C", "C", "C", "C", "C", "C", "C", "C", "C", "C", "C", "C", "C", "C", "C", "C", "C", "C", "C", "C", "C", "C", "C", "C", "C", "C", "C", "C", "C", "C", "C", "C", "C", "C", "C", "C", "C", "C", "C", "C", "C", "C", "C", "C", "C", "C", "C", "C", "C", "C", "C", "C", "C", "C", "C", "C", "C", "C", "C", "C", "C", "C", "C", "C", "C", "C", "C", "C", "C", "C", "C", "C", "C", "C", "C", "C", "C", "C", "C", "C", "C", "C", "C", "Mg", "Mg", "Mg", "Mg", "Mg", "Mg", "Mg", "Mg", "Mg", "Mg", "Mg", "Mg", "Mg", "Mg", "Mg", "Mg"], "cartesian_positions_angstrom": [[3.799, 4.158, -11.366], [1.283, 5.91, -11.121], [-1.251, 4.182, -11.381], [1.267, 2.359, -11.135], [-1.264, 6.065, -8.894], [-1.266, 2.521, -8.895], [1.255, 3.844, -8.428], [-3.792, 3.844, -8.424], [-0.012, 6.179, -6.928], [-0.008, 2.616, -6.934], [-2.528, 2.614, -6.924], [2.512, 2.618, -6.93], [1.247, 5.376, -6.902], [1.252, 1.818, -6.901], [-1.266, 5.407, -6.829], [-1.266, 1.85, -6.827], [-1.265, 4.429, -5.682], [3.772, 4.429, -5.682], [1.254, 4.437, -5.674], [-0.008, 3.58, -5.669], [-3.781, 4.44, -5.672], [2.515, 3.581, -5.672], [-2.523, 3.583, -5.672], [-0.006, 0.024, -5.664], [-2.52, 2.674, -4.414], [-0.001, 2.67, -4.41], [-0.004, 6.231, -4.411], [1.256, 5.341, -4.409], [2.514, 2.674, -4.411], [1.258, 1.779, -4.405], [-1.262, 1.781, -4.401], [-1.264, 5.34, -4.401], [-2.518, 3.561, -3.147], [1.259, 4.451, -3.147], [0.0, 0.0, -3.147], [-1.259, 4.451, -3.147], [0.0, 3.561, -3.147], [-1.259, 0.89, -3.147], [2.518, 3.561, -3.147], [1.259, 0.89, -3.147], [-1.259, 5.341, -1.888], [-2.518, 2.67, -1.888], [1.259, 1.78, -1.888], [0.0, 6.231, -1.888], [1.259, 5.341, -1.888], [0.0, 2.67, -1.888], [-1.259, 1.78, -1.888], [2.518, 2.67, -1.888], [0.0, 0.0, -0.629], [-1.259, 4.451, -0.629], [2.518, 3.561, -0.629], [1.259, 0.89, -0.629], [-2.518, 3.561, -0.629], [1.259, 4.451, -0.629], [0.0, 3.561, -0.629], [-1.259, 0.89, -0.629], [1.259, 1.78, 0.629], [0.0, 6.231, 0.629], [-1.259, 1.78, 0.629], [2.518, 2.67, 0.629], [-1.259, 5.341, 0.629], [-2.518, 2.67, 0.629], [1.259, 5.341, 0.629], [0.0, 2.67, 0.629], [2.518, 3.561, 1.888], [1.259, 0.89, 1.888], [0.0, 3.561, 1.888], [-1.259, 0.89, 1.888], [0.0, 0.0, 1.888], [-1.259, 4.451, 1.888], [-2.518, 3.561, 1.888], [1.259, 4.451, 1.888], [-1.259, 1.78, 3.147], [2.518, 2.67, 3.147], [1.259, 5.341, 3.147], [0.0, 2.67, 3.147], [1.259, 1.78, 3.147], [0.0, 6.231, 3.147], [-1.259, 5.341, 3.147], [-2.518, 2.67, 3.147], [1.261, 4.452, 4.4], [2.518, 3.556, 4.412], [-1.259, 4.452, 4.408], [3.776, 4.45, 4.407], [-3.776, 4.449, 4.403], [-0.001, 3.557, 4.408], [-2.517, 3.556, 4.415], [0.002, 0.002, 4.414], [2.519, 2.652, 5.67], [-1.257, 1.795, 5.671], [-2.516, 2.654, 5.676], [-1.256, 5.356, 5.672], [0.003, 6.214, 5.671], [0.005, 2.65, 5.668], [1.263, 1.804, 5.68], [1.261, 5.367, 5.682], [-3.77, 4.387, 6.83], [1.26, 4.391, 6.833], [3.781, 4.417, 6.904], [-1.254, 4.419, 6.906], [0.006, 0.053, 6.926], [2.518, 3.616, 6.926], [-2.514, 3.616, 6.928], [0.004, 3.613, 6.924], [-1.247, 2.397, 8.425], [-1.264, 5.959, 8.426], [-3.773, 3.733, 8.894], [1.259, 3.759, 8.894], [3.761, 3.896, 11.126], [1.245, 5.634, 11.379], [-1.292, 3.904, 11.11], [1.231, 2.098, 11.363], [1.287, 3.874, 13.891], [-1.248, 5.643, 13.668], [-1.265, 2.125, 13.659], [-3.788, 3.889, 13.865], [-1.226, 3.878, 16.197], [1.288, 2.084, 16.4], [1.27, 5.684, 16.392], [-1.261, 7.455, 16.171]]}, "structure_relaxed_in_r2scan": {"lattice_angstrom": [[5.035, 3.561, 0.0], [-5.035, 3.561, 0.0], [0.068, 1.446, 29.939]], "species": ["Mg", "Mg", "Mg", "Mg", "Mg", "Mg", "Mg", "Mg", "C", "C", "C", "C", "C", "C", "C", "C", "C", "C", "C", "C", "C", "C", "C", "C", "C", "C", "C", "C", "C", "C", "C", "C", "C", "C", "C", "C", "C", "C", "C", "C", "C", "C", "C", "C", "C", "C", "C", "C", "C", "C", "C", "C", "C", "C", "C", "C", "C", "C", "C", "C", "C", "C", "C", "C", "C", "C", "C", "C", "C", "C", "C", "C", "C", "C", "C", "C", "C", "C", "C", "C", "C", "C", "C", "C", "C", "C", "C", "C", "C", "C", "C", "C", "C", "C", "C", "C", "C", "C", "C", "C", "C", "C", "C", "C", "Mg", "Mg", "Mg", "Mg", "Mg", "Mg", "Mg", "Mg", "Mg", "Mg", "Mg", "Mg", "Mg", "Mg", "Mg", "Mg"], "cartesian_positions_angstrom": [[3.799, 4.19, -11.362], [1.28, 5.915, -11.118], [-1.244, 4.196, -11.368], [1.276, 2.364, -11.128], [-1.261, 6.092, -8.872], [-1.263, 2.538, -8.868], [1.256, 3.85, -8.41], [-3.782, 3.851, -8.41], [-0.004, 6.177, -6.918], [-0.0, 2.608, -6.918], [-2.529, 2.612, -6.915], [2.512, 2.616, -6.921], [1.25, 5.372, -6.877], [1.258, 1.811, -6.875], [-1.264, 5.439, -6.792], [-1.265, 1.879, -6.787], [-1.262, 4.432, -5.687], [3.773, 4.431, -5.682], [1.251, 4.444, -5.669], [-0.004, 3.57, -5.67], [-3.777, 4.444, -5.668], [2.511, 3.577, -5.674], [-2.522, 3.572, -5.668], [-0.001, 0.018, -5.673], [-2.521, 2.662, -4.406], [0.004, 2.662, -4.406], [-0.0, 6.229, -4.414], [1.254, 5.339, -4.4], [2.518, 2.668, -4.412], [1.264, 1.776, -4.399], [-1.258, 1.787, -4.396], [-1.258, 5.345, -4.398], [-2.518, 3.561, -3.147], [1.259, 4.451, -3.147], [0.0, 0.0, -3.147], [-1.259, 4.451, -3.147], [0.0, 3.561, -3.147], [-1.259, 0.89, -3.147], [2.518, 3.561, -3.147], [1.259, 0.89, -3.147], [-1.259, 5.341, -1.888], [-2.518, 2.67, -1.888], [1.259, 1.78, -1.888], [0.0, 6.231, -1.888], [1.259, 5.341, -1.888], [0.0, 2.67, -1.888], [-1.259, 1.78, -1.888], [2.518, 2.67, -1.888], [0.0, 0.0, -0.629], [-1.259, 4.451, -0.629], [2.518, 3.561, -0.629], [1.259, 0.89, -0.629], [-2.518, 3.561, -0.629], [1.259, 4.451, -0.629], [0.0, 3.561, -0.629], [-1.259, 0.89, -0.629], [1.259, 1.78, 0.629], [0.0, 6.231, 0.629], [-1.259, 1.78, 0.629], [2.518, 2.67, 0.629], [-1.259, 5.341, 0.629], [-2.518, 2.67, 0.629], [1.259, 5.341, 0.629], [0.0, 2.67, 0.629], [2.518, 3.561, 1.888], [1.259, 0.89, 1.888], [0.0, 3.561, 1.888], [-1.259, 0.89, 1.888], [0.0, 0.0, 1.888], [-1.259, 4.451, 1.888], [-2.518, 3.561, 1.888], [1.259, 4.451, 1.888], [-1.259, 1.78, 3.147], [2.518, 2.67, 3.147], [1.259, 5.341, 3.147], [0.0, 2.67, 3.147], [1.259, 1.78, 3.147], [0.0, 6.231, 3.147], [-1.259, 5.341, 3.147], [-2.518, 2.67, 3.147], [1.26, 4.446, 4.397], [2.523, 3.567, 4.408], [-1.258, 4.454, 4.397], [3.78, 4.453, 4.398], [-3.774, 4.445, 4.4], [-0.002, 3.566, 4.405], [-2.514, 3.566, 4.408], [0.002, 0.006, 4.41], [2.519, 2.661, 5.673], [-1.257, 1.792, 5.662], [-2.515, 2.661, 5.672], [-1.259, 5.352, 5.662], [-0.002, 6.224, 5.676], [-0.0, 2.661, 5.67], [1.259, 1.805, 5.683], [1.258, 5.367, 5.683], [-3.779, 4.361, 6.789], [1.257, 4.363, 6.789], [3.776, 4.428, 6.872], [-1.261, 4.427, 6.874], [-0.004, 0.067, 6.918], [2.519, 3.629, 6.916], [-2.518, 3.627, 6.913], [-0.004, 3.627, 6.913], [-1.258, 2.393, 8.408], [-1.267, 5.954, 8.408], [-3.78, 3.711, 8.872], [1.254, 3.726, 8.872], [3.75, 3.901, 11.133], [1.231, 5.629, 11.382], [-1.29, 3.91, 11.124], [1.225, 2.075, 11.372], [1.245, 3.862, 13.814], [-1.279, 5.638, 13.627], [-1.287, 2.095, 13.62], [-3.803, 3.875, 13.806], [-1.205, 3.846, 16.151], [1.316, 2.065, 16.336], [1.308, 5.643, 16.328], [-1.218, 7.417, 16.144]]}}], "run_times": ["structure search with the learned potential PET-MAD (120 atoms): 622 s on 16 vCPUs (AMD EPYC).", "r²SCAN relaxation in our DFT code (120 atoms): 107 s on 16 vCPUs (Intel Xeon).", "r²SCAN single point in our DFT code (120 atoms): 192 s on 16 vCPUs (AMD EPYC)."]}